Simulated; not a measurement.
{"formula": "Hf2Cu2Al3", "space_group": "Cmcm", "property": "orbital make-up of the electronic states", "method": {"name": "r²SCAN, with Löwdin's projections of the states", "program": "our DFT code", "known_error": "In our tests on 61 crystals, our DFT code and VASP agreed within 0.05 eV on a centre and 1 point on a share nine times in ten, but another choice of orbitals often changes a share by 10 to 60% of itself, and typically moves a centre by 0.1 eV, or by 0.3 for an early metal's d and 0.7 for a metal's p."}, "notes": ["Our DFT code projects the states on free atoms' orbitals, made orthogonal by Löwdin's method, and our own script averages over energy, so counts and shares are approximate.", "A shell's centre is the mean energy of the middle 80% of its filled states, over all its element's atoms, and its marks are the means around their 10% and 90% points. Its count includes its share of the bonds, so a formally empty shell has one too.", "Energies are from the Fermi level, and states are counted down to −12 eV, or −17 for Hf 5d and Al 3p. A shell may have gaps between its marks, so its centre is a mean and needn't be a level. Weight in a distant band can pull a mark far out, and the centre too.", "Densities of states are of both spins, and are converged to about 5%, except beside narrow peaks and in dips. Those at the Fermi level are averaged over about 0.1 eV, so beside a steep edge they take in its tail.", "The rest of the states lies in shells that aren't named, such as most elements' outer s, or in no orbital, as between the atoms. Most metals' empty p shells aren't projected on, so their neighbours' counts and shares take in part of that weight.", "These states are calculated without spin–orbit coupling, which would split Hf 5d."], "values": {"filled_shells": {"Hf 5d": {"electrons_per_atom": 3.3, "centre_eV": -2.11, "lower_mark_eV": -5.4, "upper_mark_eV": -0.4}, "Cu 3d": {"electrons_per_atom": 9.7, "centre_eV": -3.47, "lower_mark_eV": -4.5, "upper_mark_eV": -2.4}, "Al 3p": {"electrons_per_atom": 2.3, "centre_eV": -3.15, "lower_mark_eV": -6.9, "upper_mark_eV": -0.7}}, "states_at_the_fermi_level_per_eV_per_atom": 0.43, "mean_states_per_eV_per_atom_in_ranges_from_the_fermi_level": {"−1.5 to 0 eV": 0.57, "−0.3 to 0 eV": 0.43, "0 to 0.3 eV": 0.37, "0 to 1.5 eV": 0.34}, "shares_at_the_fermi_level_percent": {"Hf 5d": 54, "Al 3p": 26, "Cu 3d": 6, "the rest": 14}, "states_at_the_fermi_level_per_eV_per_atom_of_its_element": {"Hf 5d": 0.8, "Cu 3d": 0.092, "Al 3p": 0.26}}, "structure": {"cell": {"a": 4.196, "b": 18.555, "c": 5.801}, "sites": [["Hf", "4c", 0, 0.0161, 0.25], ["Hf", "4c", 0, 0.8472, 0.25], ["Cu", "8f", 0, 0.2862, 0.0021], ["Al", "4c", 0, 0.1751, 0.25], ["Al", "8f", 0, 0.4226, 0.0121]], "relaxed_in": "r²SCAN", "starting_structure": "a calculated one from the Alexandria database"}, "ground_state": {"method": "r²SCAN", "program": "our DFT code", "energy_above_hull_meV_per_atom": 111, "magnetic_order": "none"}, "notes_on_the_results": {"notes": ["Within 1.5 eV of the Fermi level the density of states, per eV and atom and averaged over about 0.1 eV, is highest (0.75) at the lower end of that range. Within 1.5 eV of the Fermi level it is lowest (0.25) at +1.20 eV."]}, "run_times": {"this_property": ["Our DFT code, r²SCAN single point with density of states (14 atoms, 486 k-points, 3,072-point k-mesh for the density of states): 2.0 min on 16 vCPUs (Intel Xeon)."]}}